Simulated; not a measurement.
{"formula": "K3CdB5O10", "space_group": "P2_1/c", "property": "a calculation that gave no result", "of": "relaxed structure and ground state", "method": {"name": "HSE06", "program": "VASP 6.6.1", "in_general": "The crystal is relaxed with density functional theory in VASP, a plane-wave PAW code, using HSE06, a hybrid functional with a quarter of exact exchange at short range, with spin. DFT starts from a learned potential's guess (PET-MAD or PET-OMat) where that lies near the starting structure, and from the starting structure too where the guess goes far. A few collinear magnetic orders are tried wherever a moment survives, and the relaxation keeps the starting symmetry unless such an order lowers it. All this is at 0 K, for perfectly ordered crystals, without zero-point energy, spin–orbit coupling, a Hubbard U or long-range dispersion forces. VASP gives the energies, forces and stresses, and our own optimiser moves the atoms and the cell, with the stress corrected for the finite cutoff."}, "notes": ["Its times may leave out other runs that it had begun."], "structure": {"relaxed_in": null, "starting_structure": "a measured one from the Crystallography Open Database", "before_relaxation": {"space_group": "P2_1/c", "cell": {"a": 7.671, "b": 19.177, "c": 8.287, "beta": 120.98}, "sites": [["K", "4e", 0.1346, 0.0781, 0.1411], ["K", "4e", 0.1557, 0.0655, 0.7015], ["K", "4e", 0.2741, 0.7474, 0.0544], ["Cd", "4e", 0.3726, 0.5973, 0.3479], ["B", "4e", 0.0626, 0.1896, 0.3656], ["B", "4e", 0.309, 0.2165, 0.0004], ["B", "4e", 0.3367, 0.5742, 0.9767], ["B", "4e", 0.3502, 0.5694, 0.6865], ["B", "4e", 0.4313, 0.1584, 0.5632], ["O", "4e", 0.108, 0.2398, 0.8995], ["O", "4e", 0.1278, 0.6717, 0.2573], ["O", "4e", 0.213, 0.1415, 0.4584], ["O", "4e", 0.2631, 0.5475, 0.0768], ["O", "4e", 0.2666, 0.5473, 0.794], ["O", "4e", 0.2968, 0.5353, 0.5273], ["O", "4e", 0.3392, 0.1478, 0.0156], ["O", "4e", 0.4624, 0.2343, 0.5782], ["O", "4e", 0.4744, 0.6282, 0.0375], ["O", "4e", 0.4754, 0.6268, 0.7457]]}}, "notes_on_the_results": {"notes": ["It was stopped before it finished."]}, "run_times": {"this_calculation": ["The learned potential PET-MAD, first guess at the structure, which DFT may not use (76 atoms): 24 s on 4 vCPUs (Intel Xeon).", "VASP, r²SCAN single point, 2 runs (76 atoms): 36 min (9 k-points, spin-polarised, light settings) and 40 min (24 k-points) on 16 vCPUs (AMD EPYC).", "The learned potential PET-OMat, finite-difference Hessian to precondition DFT's relaxation, 2 runs (76 atoms): 25 to 32 s each on 4 vCPUs.", "VASP, r²SCAN relaxation (76 atoms, 9 k-points, 7 steps): 87 min on 16 vCPUs (AMD EPYC).", "VASP, HSE06 relaxation, unfinished (76 atoms, 3 k-points): 10 h on 32 vCPUs (AMD EPYC).", "Together these used 363 vCPU-hours."]}}